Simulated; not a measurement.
{"formula": "Ni3Pt2", "space_group": "I4/mmm", "property": "magnetic ground state among collinear orders", "method": {"name": "r²SCAN", "program": "dft", "known_error": "On metals of V to Ni other than oxides and halides in our tests, it told rightly whether a magnet has a net moment or is an antiferromagnet in 82 of 96, made strong magnets' net moments 14% too large on average, and gave moments to 13 of 22 that have no magnetic order. Its competing phases and elements may have used any of our builds. Put on one zero, their energies agreed within 0.13 meV per atom in nine of ten, but about one magnetic run in fifty ended in another state."}, "notes": ["The moments are spins alone, and a site's is that within a sphere whose radius is about 0.4 of its atom's shortest bond.", "A label such as Ni1 counts that element's sites, in the structure's order.", "The values with spin–orbit coupling rest on a further run, with no atom moved and the spins started along c. All the others leave it out.", "Moments that are too large can reverse the polarisation's sign, as they do in iron.", "In our tests r²SCAN made most magnetic metals' net moments too large, a few by over half. A weak moment can be several times too large, and even a large one may not be real."], "caution": "Some of these results are doubtful; see the notes after them.", "structure": {"cell": {"a": 2.685, "c": 17.494}, "sites": [["Ni", "2a", 0, 0, 0], ["Ni", "4e", 0, 0, 0.4118], ["Pt", "4e", 0, 0, 0.1896]], "relaxed_in": "r²SCAN", "starting_structure": "a calculated one from the Alexandria database"}, "values": {"magnetic_order": "ferromagnetic", "kind_of_order_is_decided_in_this_method": true, "net_moment_μB_per_formula_unit": 2.93, "magnetisation_T": 0.54, "site_moments_μB": {"Ni1": 0.88, "Ni2": 0.86, "Pt": 0.28}, "spin_polarisation_at_fermi_level_percent": -67, "with_spin_orbit": {"sizes_of_spin_moments_μB": {"Ni": 0.82, "Pt": 0.21}, "net_spin_moment_μB_per_formula_unit": 2.66}, "without_it_on_the_same_k_points": {"sizes_of_spin_moments_μB": {"Ni": 0.82, "Pt": 0.22}, "net_spin_moment_μB_per_formula_unit": 2.68}, "list_of_orders": [{"order": "parallel spins", "energy_meV_per_magnetic_atom": 0}, {"order": "spins opposed in none of the Ni1–Ni2 pairs at 2.45 Å, none of the Ni2–Ni2 pairs at 2.68 Å and all at 5.98 Å", "energy_meV_per_magnetic_atom": 4.2}, {"order": "spins opposed in half of the Ni1–Ni2 pairs at 2.45 Å, none of the Ni2–Ni2 pairs at 2.68 Å and all at 5.98 Å (0.3 to 0.9 μB on Ni)", "energy_meV_per_magnetic_atom": 54}]}, "ground_state": {"method": "r²SCAN", "program": "dft", "energy_above_hull_meV_per_atom": 92}, "notes_on_the_results": {"notes": ["By their coarse meshes of k-points, the list's energies can be several meV off.", "The polarisation is averaged over about 0.1 eV, and is negative since it favours the minority spin.", "Another structure of this formula, one from Alexandria in space group P-1, lies 53 meV per atom below the crystal.", "This is the lowest state found from 13 collinear starts. The list's distances and energies, per Ni, are from rougher runs with fewer k-points, on the structure relaxed from parallel spins. With the full k-points, and relaxed only where that promised a gain, the best other state lies 9.0 meV per Ni higher. The list leaves out further states, from +71 up."]}}